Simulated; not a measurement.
{"formula": "WO3", "space_group": "Pm-3m", "property": "effective masses", "method": {"name": "r²SCAN without spin–orbit coupling or phonons, as the bare bands' conductivity masses, averaged over each edge's carriers at 300 K", "program": "The DFT code and BoltzTraP2 26.3.1", "known_error": "In our tests against HSE06 with spin–orbit coupling, r²SCAN's mean masses were 8% off for the electrons of 12 semiconductors and 13% off for the holes of nine, which were mostly too light."}, "notes": ["The distance to the next band is the least at one k-point, among the states within 0.1 eV of the edge.", "Spin–orbit coupling on its heavy atoms can change the masses markedly.", "The remaining notes are on the crystal's structure and ground state.", "With spin–orbit coupling a gap in r²SCAN is usually too narrow, so it needn't be nearer the real one than the gap without."], "caution": "The crystal's structure or ground state is in some doubt; see the notes after the results.", "values": {"electron_mass_mₑ": 0.28, "electron_density_of_states_mass_mₑ": 2.0, "effective_density_of_conduction_states_at_300_K_per_cm3": 7e+19, "conduction_bottom_at": "Γ", "distance_to_the_next_conduction_band_eV": 0.0, "hole_mass_mₑ": 1.9, "hole_density_of_states_mass_mₑ": 10, "effective_density_of_valence_states_at_300_K_per_cm3": 8.3e+20, "valence_top_at": "R", "distance_to_the_next_valence_band_eV": 0.0}, "measured": ["Measured on WO3 (P21/c): electron mass 0.9 m_e (298 K, approximate value)."], "structure": {"cell": {"a": 3.796}, "sites": [["W", "1a", 0, 0, 0], ["O", "3d", 0.5, 0, 0]], "relaxed_in": "r²SCAN", "starting_structure": "a calculated one from the Materials Project"}, "ground_state": {"method": "r²SCAN", "program": "dft", "energy_above_hull_meV_per_atom": 45, "magnetic_order": "none"}, "notes_on_the_results": {"notes": ["Three bands meet at the conduction bottom.", "Three bands meet at the valence top.", "The remaining notes are on the crystal's structure and ground state.", "The crystal lies 45 meV per atom above another structure of this formula, a measured one (COD 2106293) in space group P-1.", "At its size, the gap in r²SCAN is typically 20 to 40% too narrow, by our tests, and can be under half the real one."]}, "run_times": {"this_property": ["r²SCAN single point with band energies, 7 runs (4 atoms, 500 k-points): from 2 s (bands at 1 k-point) to 6 s (bands at 234 k-points) on 4 vCPUs (AMD EPYC), summing to 32 s.", "BoltzTraP2, band interpolation and Boltzmann transport (4 atoms, 6 bands, 718 irreducible k-points): 81 s on 4 vCPUs (AMD EPYC).", "Together these used 7.5 vCPU-minutes."]}}